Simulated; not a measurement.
{"formula": "V2O5", "space_group": "C2/c", "property": "infrared spectrum", "method": {"name": "r²SCAN, from the harmonic vibrations at Γ and the Born charges", "program": "dft", "known_error": "In our tests of r²SCAN on 200 measured infrared and Raman lines of 41 crystals, half of the frequencies were within 1.6% and nine in ten within 7%, soft ones worst, but no intensity was compared with a measurement."}, "notes": ["By symmetry, the optical modes are 10Ag + 11Bg, seen in Raman spectra alone; and 9Au + 9Bu, seen in infrared spectra alone.", "The lines are at their harmonic, transverse frequencies. Stability away from Γ wasn't calculated. Intensities are areas, averaged over directions and for a mole of the formula as it's written. A relative one has the largest as 100, and is null where symmetry forbids the line. Brackets give the direction of the field that is absorbed. Only the main shares of the kinetic energy are given. A line with no motion named may still stretch bonds.", "The remaining notes are on the crystal's structure and ground state.", "A real form can lie above another if it is made at high pressure or temperature. DFT can also misrank two forms, as r²SCAN puts rutile above anatase, and hcp Co above bcc.", "The gap in r²SCAN is typically 20 to 30% too narrow, by our tests."], "caution": "The crystal's structure or ground state is in some doubt; see the notes after the results.", "values": {"infrared_active_lines": 18, "strongest_line_cm-1": 146, "its_intensity_km_per_mol": 6422, "total_intensity_km_per_mol": 17462, "highest_polar_longitudinal_frequency_cm-1": 1008, "lines": [{"frequency_cm-1": 103, "symmetry": "Bg", "relative_intensity": null, "raman_active": true, "kinetic_energy": "V 92%"}, {"frequency_cm-1": 146, "symmetry": "Bu (⊥ b)", "relative_intensity": 100, "raman_active": false, "kinetic_energy": "O 61%, V 39%", "motion": "stretches V–O"}, {"frequency_cm-1": 149, "symmetry": "Ag", "relative_intensity": null, "raman_active": true, "kinetic_energy": "O 66%, V 34%"}, {"frequency_cm-1": 208, "symmetry": "Ag", "relative_intensity": null, "raman_active": true, "kinetic_energy": "O 51%, V 49%"}, {"frequency_cm-1": 217, "symmetry": "Bg", "relative_intensity": null, "raman_active": true, "kinetic_energy": "V 61%, O 39%"}, {"frequency_cm-1": 231, "symmetry": "Ag", "relative_intensity": null, "raman_active": true, "kinetic_energy": "V 58%, O 42%"}, {"frequency_cm-1": 238, "symmetry": "Bu (⊥ b)", "relative_intensity": 11, "raman_active": false, "kinetic_energy": "O 83%, V 17%"}, {"frequency_cm-1": 247, "symmetry": "Bg", "relative_intensity": null, "raman_active": true, "kinetic_energy": "O 79%, V 21%"}, {"frequency_cm-1": 269, "symmetry": "Bu (⊥ b)", "relative_intensity": 0, "raman_active": false, "kinetic_energy": "O 71%, V 29%"}, {"frequency_cm-1": 276, "symmetry": "Au (∥ b)", "relative_intensity": 0, "raman_active": false, "kinetic_energy": "O 56%, V 44%"}, {"frequency_cm-1": 292, "symmetry": "Bg", "relative_intensity": null, "raman_active": true, "kinetic_energy": "O 75%, V 25%"}, {"frequency_cm-1": 292, "symmetry": "Au (∥ b)", "relative_intensity": 12, "raman_active": false, "kinetic_energy": "O 80%, V 20%"}, {"frequency_cm-1": 303, "symmetry": "Ag", "relative_intensity": null, "raman_active": true, "kinetic_energy": "O 78%, V 22%"}, {"frequency_cm-1": 333, "symmetry": "Bg", "relative_intensity": null, "raman_active": true, "kinetic_energy": "O 80%, V 20%"}, {"frequency_cm-1": 334, "symmetry": "Bu (⊥ b)", "relative_intensity": 3, "raman_active": false, "kinetic_energy": "O 85%, V 15%"}, {"frequency_cm-1": 341, "symmetry": "Au (∥ b)", "relative_intensity": 0, "raman_active": false, "kinetic_energy": "O 72%, V 28%"}, {"frequency_cm-1": 343, "symmetry": "Ag", "relative_intensity": null, "raman_active": true, "kinetic_energy": "O 82%, V 18%"}, {"frequency_cm-1": 379, "symmetry": "Au (∥ b)", "relative_intensity": 10, "raman_active": false, "kinetic_energy": "O 54%, V 46%"}, {"frequency_cm-1": 389, "symmetry": "Bg", "relative_intensity": null, "raman_active": true, "kinetic_energy": "O 77%, V 23%"}, {"frequency_cm-1": 409, "symmetry": "Bu (⊥ b)", "relative_intensity": 9, "raman_active": false, "kinetic_energy": "O 64%, V 36%"}, {"frequency_cm-1": 412, "symmetry": "Ag", "relative_intensity": null, "raman_active": true, "kinetic_energy": "O 76%, V 24%"}, {"frequency_cm-1": 412, "symmetry": "Au (∥ b)", "relative_intensity": 7, "raman_active": false, "kinetic_energy": "O 88%"}, {"frequency_cm-1": 443, "symmetry": "Bu (⊥ b)", "relative_intensity": 15, "raman_active": false, "kinetic_energy": "O 99%"}, {"frequency_cm-1": 443, "symmetry": "Ag", "relative_intensity": null, "raman_active": true, "kinetic_energy": "O 97%"}, {"frequency_cm-1": 447, "symmetry": "Bg", "relative_intensity": null, "raman_active": true, "kinetic_energy": "O 88%"}, {"frequency_cm-1": 460, "symmetry": "Au (∥ b)", "relative_intensity": 4, "raman_active": false, "kinetic_energy": "O 89%"}, {"frequency_cm-1": 472, "symmetry": "Bg", "relative_intensity": null, "raman_active": true, "kinetic_energy": "O 98%"}, {"frequency_cm-1": 503, "symmetry": "Au (∥ b)", "relative_intensity": 21, "raman_active": false, "kinetic_energy": "O 80%, V 20%"}, {"frequency_cm-1": 516, "symmetry": "Bu (⊥ b)", "relative_intensity": 25, "raman_active": false, "kinetic_energy": "O 80%, V 20%", "motion": "stretches V–O"}, {"frequency_cm-1": 526, "symmetry": "Ag", "relative_intensity": null, "raman_active": true, "kinetic_energy": "O 64%, V 36%"}, {"frequency_cm-1": 555, "symmetry": "Bg", "relative_intensity": null, "raman_active": true, "kinetic_energy": "O 86%", "motion": "stretches V–O"}, {"frequency_cm-1": 560, "symmetry": "Au (∥ b)", "relative_intensity": 20, "raman_active": false, "kinetic_energy": "O 52%, V 48%", "motion": "stretches V–O"}, {"frequency_cm-1": 660, "symmetry": "Ag", "relative_intensity": null, "raman_active": true, "kinetic_energy": "O 71%, V 29%", "motion": "stretches V–O"}, {"frequency_cm-1": 702, "symmetry": "Bg", "relative_intensity": null, "raman_active": true, "kinetic_energy": "O 81%, V 19%", "motion": "stretches V–O"}, {"frequency_cm-1": 811, "symmetry": "Bu (⊥ b)", "relative_intensity": 4, "raman_active": false, "kinetic_energy": "O 94%", "motion": "stretches V–O"}, {"frequency_cm-1": 897, "symmetry": "Ag", "relative_intensity": null, "raman_active": true, "kinetic_energy": "O 74%, V 26%", "motion": "stretches V–O"}, {"frequency_cm-1": 897, "symmetry": "Bu (⊥ b)", "relative_intensity": 21, "raman_active": false, "kinetic_energy": "O 75%, V 25%", "motion": "stretches V–O"}, {"frequency_cm-1": 947, "symmetry": "Au (∥ b)", "relative_intensity": 9, "raman_active": false, "kinetic_energy": "O 85%, V 15%", "motion": "stretches V–O"}, {"frequency_cm-1": 966, "symmetry": "Bg", "relative_intensity": null, "raman_active": true, "kinetic_energy": "O 89%", "motion": "stretches V–O"}]}, "structure": {"cell": {"a": 11.847, "b": 4.647, "c": 5.344, "beta": 103.82}, "sites": [["V", "8f", 0.1413, 0.239, 0.2401], ["O", "4e", 0, 0.1146, 0.25], ["O", "8f", 0.1094, 0.4378, 0.9822], ["O", "8f", 0.2039, 0.0679, 0.6327]], "relaxed_in": "r²SCAN", "starting_structure": "a calculated one from the Materials Project"}, "ground_state": {"method": "r²SCAN", "program": "dft", "energy_above_hull_meV_per_atom": 49, "magnetic_order": "none"}, "notes_on_the_results": {"notes": ["The Born charges, as means over directions and each element's atoms, are 6.71 for V and −2.68 for O.", "The remaining notes are on the crystal's structure and ground state.", "The crystal lies 49 meV per atom above another structure of this formula, one from our own calculations in space group P4/n."]}, "run_times": {"this_property": ["r²SCAN DFPT Γ-point phonons, permittivity and Born charges with their ground state (14 atoms, 120 k-points, further k-points of its own for the field's response): 29 s on 16 vCPUs (AMD EPYC).", "r²SCAN DFPT Γ-point phonons with their ground state (14 atoms, 420 k-points): 61 s on 16 vCPUs (AMD EPYC).", "Together these used 24 vCPU-minutes."]}}